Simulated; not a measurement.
{"formula": "C9H8Cl2O", "space_group": "P2_1/c", "property": "orbital make-up of the electronic states", "method": {"name": "r²SCAN+rVV10, with Löwdin's projections of the states", "program": "our DFT code", "known_error": "In our tests on 61 crystals, our DFT code and VASP agreed within 0.05 eV on a centre and 1 point on a share nine times in ten, but another choice of orbitals often changes a share by 10 to 60% of itself, and typically moves a centre by 0.1 eV, or by 0.3 for an early metal's d and 0.7 for a metal's p."}, "notes": ["Our DFT code projects the states on free atoms' orbitals, made orthogonal by Löwdin's method, and our own script averages over energy, so counts and shares are approximate.", "A shell's centre is the mean energy of the middle 80% of its filled states, over all its element's atoms, and its marks are the means around their 10% and 90% points. Its count includes its share of the bonds, so a formally empty shell has one too.", "What a shell has below the lowest energy that is counted, as in the 2s bands of N, O and F, is left out, so its count can be short.", "Energies are from the valence-band top, and states are counted down to −12 eV. A shell may have gaps between its marks, so its centre is a mean and needn't be a level. Weight in a distant band can pull a mark far out, and the centre too.", "The shares of the highest filled and the lowest empty state are means over any states that are degenerate with them. Those within 0.3 eV can differ, since a flatter band nearby can outweigh that state.", "The rest of the states lies in shells that aren't named, such as most elements' outer s, or in no orbital, as between the atoms.", "The remaining notes are on the crystal's structure and ground state.", "In a crystal of molecules, the gap in r²SCAN+rVV10 was typically 35 to 45% narrower than by G₀W₀ in our tests."], "structure": {"cell": {"a": 6.436, "b": 9.8, "c": 13.99, "beta": 94.14}, "sites": [["C", "4e", 0.0233, -0.0122, 0.1545], ["C", "4e", 0.0748, 0.7474, 0.6136], ["C", "4e", 0.0998, 0.217, 0.34], ["C", "4e", 0.1398, 0.6113, 0.6105], ["C", "4e", 0.148, 0.0469, 0.7964], ["C", "4e", 0.2113, 0.1835, 0.7929], ["C", "4e", 0.3288, 0.5709, 0.5615], ["C", "4e", 0.3905, 0.2289, 0.7417], ["C", "4e", 0.4685, 0.1334, 0.6648], ["H", "4e", 0.0696, 0.094, 0.1507], ["H", "4e", 0.1637, 0.6743, 0.0798], ["H", "4e", 0.1498, 0.1116, 0.3376], ["H", "4e", 0.2335, 0.5334, 0.2634], ["H", "4e", 0.2834, -0.0254, -0.0083], ["H", "4e", 0.4288, 0.6581, 0.5492], ["H", "4e", 0.4183, 0.4938, 0.6031], ["H", "4e", 0.4729, 0.0265, 0.685], ["O", "4e", 0.471, 0.1596, 0.2545], ["Cl", "4e", 0.2786, 0.6772, 0.8657], ["Cl", "4e", 0.2829, 0.1494, 0.5628]], "relaxed_in": "r²SCAN+rVV10", "starting_structure": "a measured one from the Crystallography Open Database"}, "values": {"filled_shells": {"C 2p": {"electrons_per_atom": 2.8, "centre_eV": -4.34, "lower_mark_eV": -8.7, "upper_mark_eV": -0.6}, "H 1s": {"electrons_per_atom": 0.7, "centre_eV": -5.03, "lower_mark_eV": -9.7, "upper_mark_eV": -2.2}, "O 2p": {"electrons_per_atom": 4.6, "centre_eV": -3.33, "lower_mark_eV": -6.8, "upper_mark_eV": -0.4}, "Cl 3p": {"electrons_per_atom": 5.1, "centre_eV": -2.52, "lower_mark_eV": -6.0, "upper_mark_eV": -1.3}}, "shares_within_0.3_eV_of_the_valence_band_top_percent": {"C 2p": 74, "O 2p": 16, "Cl 3p": 5, "H 1s": 4, "the rest": 1}, "shares_within_0.3_eV_of_the_conduction_band_bottom_percent": {"C 2p": 65, "O 2p": 20, "Cl 3p": 7, "H 1s": 2, "the rest": 5}, "shares_of_the_highest_filled_state_percent": {"C 2p": 76, "O 2p": 14, "H 1s": 5, "Cl 3p": 4, "the rest": 1}, "shares_of_the_lowest_empty_state_percent": {"C 2p": 65, "O 2p": 20, "Cl 3p": 7, "H 1s": 3, "the rest": 5}}, "ground_state": {"method": "r²SCAN+rVV10", "program": "our DFT code", "energy_above_hull_meV_per_atom": 204, "magnetic_order": "none"}, "notes_on_the_results": {"notes": ["The remaining notes are on the crystal's structure and ground state.", "Its volume ends 8% smaller than in the measured structure from which it began. The calculation leaves out thermal and zero-point expansion."]}, "run_times": {"this_property": ["Our DFT code, r²SCAN+rVV10 single point with density of states (80 atoms, 36 k-points, 216-point k-mesh for the density of states): 1.8 min on 16 vCPUs (AMD EPYC)."]}}